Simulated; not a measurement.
{"formula": "Pr4CuBr5", "space_group": "C2/m", "property": "electric field gradients and quadrupole couplings", "method": {"name": "r²SCAN+rVV10", "program": "our DFT code", "known_error": "In our tests on 74 crystals, 83 quadrupole couplings of various elements lay typically 10% from the measured ones, and within 25% four times in five, though small ones can be far off."}, "notes": ["The gradients are for atoms at rest. Vzz is the tensor's principal value of largest size. A coupling is the size of eQVzz/h, for the isotope's tabulated quadrupole moment Q (Stone, IAEA, INDC(NDS)-0833, 2021). A site's number counts its element's sites in the structure's order.", "In our tests on five metals of lanthanides with 4f in the core, each relaxed in both codes, our DFT code's and VASP's gradients at atoms other than the lanthanide and Pt differed by up to a quarter, and small ones and their asymmetries by more.", "Any hyperfine field from the 4f moments of Pr is left out.", "The remaining notes are on the crystal's structure and ground state.", "Pr is calculated as trivalent, with its 4f electrons held in the core, so their moment and levels are left out. Its PAW file is pslibrary's, regenerated with an added f projector that was set by agreement with VASP.", "r²SCAN binds monovalent Cu in halides too weakly against divalent Cu and the metal, by 0.3 to 0.5 eV for each Cu atom in our tests against measurement. So it makes the real CuCl, CuBr and CuI unstable, and halides with less Cu too stable."], "values": {"sites": {"Pr1": {"Vzz_1e21_V_per_m2": null}, "Pr2": {"Vzz_1e21_V_per_m2": null}, "Cu": {"Vzz_1e21_V_per_m2": -3.15, "asymmetry": 0.71, "Vzz_axis": "at 79° to its shortest bond (to Pr)", "isotope": "63Cu", "quadrupole_coupling_size_MHz": 16.8, "highest_NQR_line_MHz": 9.06}, "Br1": {"Vzz_1e21_V_per_m2": -10.5, "asymmetry": 0.15, "isotope": "79Br", "quadrupole_coupling_size_MHz": 78.3, "highest_NQR_line_MHz": 39.3}, "Br2": {"Vzz_1e21_V_per_m2": 3.87, "asymmetry": 0.36, "isotope": "79Br", "quadrupole_coupling_size_MHz": 28.9, "highest_NQR_line_MHz": 14.7}, "Br3": {"Vzz_1e21_V_per_m2": 2.57, "asymmetry": 0.64, "isotope": "79Br", "quadrupole_coupling_size_MHz": 19.2, "highest_NQR_line_MHz": 10.2}}}, "structure": {"cell": {"a": 18.49, "b": 4.066, "c": 8.626, "beta": 104.13}, "sites": [["Pr", "4i", 0.1587, 0, 0.0794], ["Pr", "4i", 0.4953, 0, 0.7708], ["Cu", "2a", 0, 0, 0], ["Br", "2c", 0, 0, 0.5], ["Br", "4i", 0.3323, 0, 0.1844], ["Br", "4i", 0.3264, 0, 0.6551]], "relaxed_in": "r²SCAN+rVV10", "starting_structure": "a calculated one from the Alexandria database"}, "ground_state": {"method": "r²SCAN+rVV10", "program": "our DFT code", "energy_above_hull_meV_per_atom": 7, "magnetic_order_without_4f_moments": "none"}, "notes_on_the_results": {"notes": ["In 10²¹ V/m², Vzz comes out as −7.7 (asymmetry 0.55) at Pr1 and +5.6 (asymmetry 0.72) at Pr2. That isn't given as a value, since the 4f electrons are frozen as a round shell, which leaves out their own gradient.", "By Löwdin's projections, Cu's d orbitals hold 9.61 electrons, and dxy + dx²−y² − (dxz + dyz)/2 − dz² is +0.03, with z along the axis of Vzz. These counts move charge from anions to cations, so they compare only between sites with like neighbours, and to about 0.03 electron. A positive imbalance makes Vzz more positive, but uneven p orbitals, which aren't counted, often outweigh it.", "At Br1, Br2 and Br3, a coarser mesh of k-points may change the gradient by up to a quarter, or by 0.04 × 10²¹ V/m² where it is small."]}, "run_times": {"this_property": ["Our DFT code, r²SCAN+rVV10 single point with electric field gradients, 2 runs (10 atoms): 41 s (648 k-points) and 83 s (1,280 k-points) on 16 vCPUs (Intel Xeon).", "Our DFT code, r²SCAN+rVV10 single point (10 atoms, 288 k-points): 45 s on 16 vCPUs (Intel Xeon).", "Together these used 45 vCPU-minutes."]}}